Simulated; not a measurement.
{"formula": "Ca2Rh2As", "space_group": "Fdd2", "property": "electric field gradients and quadrupole couplings", "method": {"name": "r²SCAN", "program": "dft", "known_error": "In our tests on 74 crystals, 83 quadrupole couplings of various elements lay typically 10% from the measured ones, and within 25% four times in five, though small ones can be far off."}, "notes": ["The gradients are for atoms at rest. Vzz is the tensor's principal value of largest size. A coupling is the size of eQVzz/h, for the isotope's tabulated quadrupole moment Q (Stone, IAEA, INDC(NDS)-0833, 2021)."], "caution": "Some of these results are doubtful; see the notes after them.", "structure": {"cell": {"a": 9.958, "b": 15.118, "c": 5.517}, "sites": [["Ca", "16b", 0.0806, 0.2032, 0], ["Rh", "16b", 0.0912, 0.1312, 0.4968], ["As", "8a", 0, 0, 0.3048]], "relaxed_in": "r²SCAN", "starting_structure": "a calculated one, made by putting other elements into a structure from the Materials Project or the Crystallography Open Database and relaxing it with the learned potential PET-OMat"}, "values": {"sites": {"Ca": {"Vzz_1e21_V_per_m2": -3.34, "asymmetry": 0.95, "isotope": "43Ca", "quadrupole_coupling_size_MHz": 3.29, "highest_NQR_line_MHz": 0.636}, "Rh": {"Vzz_1e21_V_per_m2": -10.0, "asymmetry": 0.59}, "As": {"Vzz_1e21_V_per_m2": -7.44, "asymmetry": 0.57, "Vzz_axis": "towards a neighbouring Rh", "isotope": "75As", "quadrupole_coupling_size_MHz": 55.9, "highest_NQR_line_MHz": 29.5}}}, "ground_state": {"method": "r²SCAN", "program": "dft", "energy_above_hull_meV_per_atom": 42, "magnetic_order": "none"}, "notes_on_the_results": {"notes": ["By Löwdin's projections, As's p orbital along the axis of Vzz holds 1.25 electrons, and the two across it 1.25 each on average. These counts move charge from anions to cations, so they compare only between sites with like neighbours, and to about 0.03 electron. In our tests an imbalance of under 0.2 electron followed the gradient poorly.", "At Ca and Rh, a coarser mesh of k-points may change the gradient by up to a quarter, or by 0.04 × 10²¹ V/m² where it is small.", "Where the asymmetry is near 1, Vzz's sign and axis say little."]}, "run_times": {"this_property": ["r²SCAN single point with electric field gradients, 2 runs (10 atoms): 24 s (1,152 k-points) and 46 s (1,920 k-points) on 16 vCPUs.", "r²SCAN single point (10 atoms, 480 k-points): 66 s on 4 vCPUs (AMD EPYC).", "Together these used 23 vCPU-minutes."]}}